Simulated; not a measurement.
{"formula": "Rb2CaCdBr6", "space_group": "P2_1/c", "property": "refractive index and optical absorption", "method": {"name": "r²SCAN+rVV10 by independent particles, moved to HSE06's gap, without excitons, local fields, phonons or spin–orbit coupling", "program": "dft", "known_error": "In our tests on 54 crystals with direct gaps over 1.2 eV, it missed the refractive index measured below the gap by 3% on average, while Abbe numbers were about a quarter too high, and absorption near the edge was often only half the measured."}, "notes": ["The onsets rest on HSE06's gap, which is too narrow in such halides, and leave out excitons, which lower a real edge and so take back part of that error. In our tests on five, that gap lay from 1.5 eV under the measured edge of absorption to 0.3 above it.", "The remaining notes are on the crystal's structure and ground state.", "The gap of a halide in r²SCAN+rVV10 is typically 25 to 35% too narrow, by our tests."], "caution": "Some of these results are doubtful; see the notes after them.", "values": {"refractive_index_at_long_wavelengths": 1.79, "electronic_permittivity": 3.21, "refractive_index_at_589_nm": 1.83, "birefringence_at_long_wavelengths": 0.003, "birefringence_at_589_nm": 0.003, "abbe_number": 30, "onset_of_direct_absorption_at_1_per_μm_eV": 4.7, "onset_above_band_gap_eV": 0.13, "onset_of_direct_absorption_at_10_per_μm_eV": 5.04, "direct_absorption_at_589_nm_per_μm": 0, "efficiency_of_an_ideal_solar_cell_0.5_μm_thick_by_direct_absorption_percent": 0.0}, "structure": {"cell": {"a": 7.579, "b": 7.88, "c": 13.331, "beta": 124.41}, "sites": [["Rb", "4e", 0.2729, 0.068, 0.7511], ["Ca", "2a", 0, 0, 0], ["Cd", "2d", 0.5, 0, 0.5], ["Br", "4e", 0.1786, 0.0062, 0.2546], ["Br", "4e", 0.2385, 0.6949, 0.0378], ["Br", "4e", 0.3458, 0.204, 0.0378]], "relaxed_in": "r²SCAN+rVV10", "starting_structure": "a calculated one from the Alexandria database"}, "ground_state": {"method": "r²SCAN+rVV10", "program": "dft", "energy_above_hull_meV_per_atom": 20, "magnetic_order": "none"}, "notes_on_the_results": {"notes": ["Every transition is moved up by 0.63 eV, which makes the least direct gap 4.60 eV, as in HSE06. The band gap in HSE06 is 4.56 eV, and without phonons nothing is absorbed between the two.", "The transition across r²SCAN+rVV10's least direct gap, at Γ, is forbidden or nearly so: its Kane energy 2|p|²/m is under 0.01 eV. The first transition at that point whose mean Kane energy is 1 eV or more lies 0.10 eV higher.", "The polarisations' onsets lie close together: their spread, from where one reaches 1 per μm to where all do, is 0.04 eV.", "Up to 12 eV, the mean ε₂, smoothed by 0.1 eV, has peaks of 2.0 at 5.3 eV, 6.3 at 7.0 eV and 4.6 at 8.2 eV.", "Spin–orbit coupling, which is left out, narrows the least direct gap by 0.11 eV, and may move the onsets by as much."]}, "run_times": {"this_property": ["HSE06 single point with band energies (20 atoms, 8 k-points, bands at 6 k-points): 23 s on 16 vCPUs (Intel Xeon).", "r²SCAN+rVV10 single point with independent-particle optics (20 atoms, 24 k-points, 12-point k-mesh for the optics, 213 bands, k·p interpolation between the k-points): 54 s on 4 vCPUs (AMD EPYC).", "r²SCAN+rVV10 single point with independent-particle optics (20 atoms, 24 k-points, 1 k-point for the optics, 64 empty bands): 22 s on 16 vCPUs (Intel Xeon).", "Together these used 16 vCPU-minutes."]}}